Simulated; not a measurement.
{"formula": "Ca2PdZn3Al4", "space_group": "P-4m2", "property": "orbital make-up of the electronic states", "method": {"name": "r²SCAN, with Löwdin's projections of the states", "program": "our DFT code", "known_error": "In our tests on 61 crystals, our DFT code and VASP agreed within 0.05 eV on a centre and 1 point on a share nine times in ten, but another choice of orbitals often changes a share by 10 to 60% of itself, and typically moves a centre by 0.1 eV, or by 0.3 for an early metal's d and 0.7 for a metal's p."}, "notes": ["Our DFT code projects the states on free atoms' orbitals, made orthogonal by Löwdin's method, and our own script averages over energy, so counts and shares are approximate.", "A shell's centre is the mean energy of the middle 80% of its filled states, over all its element's atoms, and its marks are the means around their 10% and 90% points. Its count includes its share of the bonds, so a formally empty shell has one too.", "In our tests against measurement (in arXiv:1505.05245 and arXiv:2007.11150), r²SCAN put the d states of Zn and Cd 1.6 to 3.2 eV too high.", "Energies are from the Fermi level, and states are counted down to −12 eV, or −17 for Zn 3d and Al 3p. A shell may have gaps between its marks, so its centre is a mean and needn't be a level. Weight in a distant band can pull a mark far out, and the centre too.", "Densities of states are of both spins, and are converged to about 5%, except beside narrow peaks and in dips. Those at the Fermi level are averaged over about 0.1 eV, so beside a steep edge they take in its tail.", "The rest of the states lies in shells that aren't named, such as most elements' outer s, or in no orbital, as between the atoms. Most metals' empty p shells aren't projected on, so their neighbours' counts and shares take in part of that weight.", "The empty d shell of Ca is projected on for the shares, and not for the counts.", "The d shell of Ca is wide enough to take in part of the neighbours' states, so its weight at the Fermi level can be too high."], "structure": {"cell": {"a": 4.174, "c": 10.95}, "sites": [["Ca", "2g", 0, 0.5, 0.2477], ["Pd", "1a", 0, 0, 0], ["Zn", "1b", 0.5, 0.5, 0], ["Zn", "2g", 0, 0.5, 0.6409], ["Al", "1c", 0.5, 0.5, 0.5], ["Al", "1d", 0, 0, 0.5], ["Al", "2g", 0, 0.5, 0.8716]], "relaxed_in": "r²SCAN", "starting_structure": "a calculated one from the Alexandria database"}, "values": {"filled_shells": {"Pd 4d": {"electrons_per_atom": 9.4, "centre_eV": -3.53, "lower_mark_eV": -4.7, "upper_mark_eV": -2.2}, "Zn 3d": {"electrons_per_atom": 9.9, "centre_eV": -7.63, "lower_mark_eV": -7.9, "upper_mark_eV": -7.4}, "Al 3p": {"electrons_per_atom": 2.9, "centre_eV": -2.68, "lower_mark_eV": -6.8, "upper_mark_eV": -0.4}}, "states_at_the_fermi_level_per_eV_per_atom": 0.4, "mean_states_per_eV_per_atom_in_ranges_from_the_fermi_level": {"−1.5 to 0 eV": 0.43, "−0.3 to 0 eV": 0.45, "0 to 0.3 eV": 0.37, "0 to 1.5 eV": 0.31}, "shares_at_the_fermi_level_percent": {"Al 3p": 49, "Ca 3d": 21, "Pd 4d": 6, "Zn 3d": 1, "the rest": 22}, "states_at_the_fermi_level_per_eV_per_atom_of_its_element": {"Ca 3d": 0.43, "Pd 4d": 0.25, "Zn 3d": 0.013, "Al 3p": 0.49}}, "ground_state": {"method": "r²SCAN", "program": "our DFT code", "energy_above_hull_meV_per_atom": 71, "magnetic_order": "none"}, "notes_on_the_results": {"notes": ["Within 1.5 eV of the Fermi level the density of states, per eV and atom and averaged over about 0.1 eV, is highest (0.48) at −1.25 eV. Within 1.5 eV of the Fermi level it is lowest (0.18) at +1.25 eV."]}, "run_times": {"this_property": ["Our DFT code, r²SCAN single point with density of states, 2 runs (10 atoms, 324 k-points, 1,536-point k-mesh for the density of states): 24 to 26 s each on 16 vCPUs (AMD EPYC).", "Of these, the runs added for the analysis of the shells (methods run: r²SCAN) used 6.9 vCPU-minutes.", "Of these, the runs added for the analysis of the Fermi level (methods run: r²SCAN) used 6.4 vCPU-minutes.", "A calculation may also rest on runs that weren't added for it."]}}